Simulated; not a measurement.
{"material": "amorphous Hf₅₄Ti₂₂Nb₁₃Al₁₁ oxide", "family": "optical oxide films and glasses", "design": {"base": "Hf", "second": "Nb", "second_percent": 13, "third": "Ti", "third_percent": 22, "fourth": "Al", "fourth_percent": 11}, "nominal_atomic_percent": {"Al": 3.65, "Hf": 17.94, "Nb": 4.32, "O": 66.78, "Ti": 7.31}, "method": "The learned potential PET-MAD-S 1.6 cooled 6 melts of about 100 atoms (starting temperature 3700 to 4400 K) at 82 to 97 K/ps, with its pressure corrected to DFT's, to 45% of their starting temperature, and then to 300 K in a few ps. r²SCAN+rVV10 then relaxed each glass's atoms and volume at 0 K. Springs kept the hot anions from pairing. So fast a quench leaves more disorder than a real glass has, and the composition may really crystallise or unmix. VASP then calculated the cells in r²SCAN+rVV10 at one k-point, without spin. A cell counts as relaxed if no force is over 0.15 eV/Å. A learned potential proposes how the ions follow a strain or a field, and directions in which it slides are pinned. That can leave one cell's modulus a fifth too high. The moduli are Voigt's averages, an upper bound. Neighbours are counted within 1.32 times the cation's usual distance to its three nearest anions, and their means are over the cations. The mean bond length averages each kind of bond's median. The formation energy is from the elements' crystals and molecules, whose runs had their own cutoff and k-meshes, with no correction. The electrons' responses are plain r²SCAN's. The spectrum is of independent electrons on a finer mesh, with the empty bands raised by HSE06's shift. Tauc's line is fitted where α is 30,000 to 200,000 per cm, and no gap is given where it ends well below the cells' lowest transitions. The index is at 633 nm, from ε∞ in a finite field, with that spectrum's dispersion.", "check_against_measurements": {"summary": "Against measurements on dense films and bulk glasses of oxides and oxynitrides, this method's mean error, and its root-mean-square error in a change, were: density 1% low and 5% (45 cases); Young's modulus 18% low and 21% (29 cases); index 1% high and 3% (34 cases); dielectric constant κ 3% low and 37% (76 cases); Tauc gap 13% low and 23% (31 cases, and 1 with no value). Over amorphous materials of all sorts, they were 1% high and 2% for 50 bond lengths, and 1% high and 13% for 53 coordination numbers. No formation energy or thermal conductivity was compared.", "properties": {"density": {"bar": "met", "least_change_taken_as_resolved": "12%"}, "Young's modulus": {"bar": "missed, with an error in a change of 21% (23% among films), against a bar of 11% and 64% for predicting no change", "least_change_taken_as_resolved": "26%"}, "refractive index": {"bar": "missed, with an error in a change of 4.1% among films, against a bar of 3.5% and 19% for predicting no change", "least_change_taken_as_resolved": "7%"}, "dielectric constant κ": {"bar": "missed, with an error in a change of 37% (45% among films), against a bar of 15% and 90% for predicting no change", "least_change_taken_as_resolved": "57%"}, "Tauc gap": {"bar": "missed, with an error in a change of 23%, against a bar of 9% and 39% for predicting no change", "least_change_taken_as_resolved": "26%"}, "mean bond length": {"bar": "missed, with an error in a change of 2.7% among films, against a bar of 2% and 22% for predicting no change", "least_change_taken_as_resolved": "4%"}, "mean coordination number": {"bar": "missed, with an error in a change of 13% (15% among films), against a bar of 10% and 69% for predicting no change", "least_change_taken_as_resolved": "17%"}}}, "density_g_per_cm3": {"mean": 7.062, "standard_error": 0.117, "cells": 6}, "youngs_modulus_gpa": {"mean": 140.906, "standard_error": 6.818, "cells": 6}, "refractive_index": {"mean": 2.133, "standard_error": 0.025, "cells": 4}, "static_dielectric_constant": {"mean": 19.694, "standard_error": 1.828, "cells": 4}, "tauc_gap_ev": {"mean": 4.335, "standard_error": 0.102, "cells": 4}, "mean_coordination": {"mean": 5.99, "standard_error": 0.103, "cells": 6}, "mean_bond_length_angstrom": {"mean": 2.028, "standard_error": 0.005, "cells": 6}, "formation_energy_ev_per_atom": {"mean": -3.457, "standard_error": 0.007, "cells": 6}, "reuss_lower_bound_on_youngs_modulus_gpa": 131.669, "neighbours": {"Al": {"O": {"number": 4.818, "median_distance_angstrom": 1.821}}, "Hf": {"O": {"number": 6.481, "median_distance_angstrom": 2.103}}, "Nb": {"O": {"number": 5.654, "median_distance_angstrom": 1.969}}, "O": {"Al": {"number": 0.264, "median_distance_angstrom": 1.821}, "Hf": {"number": 1.741, "median_distance_angstrom": 2.103}, "Nb": {"number": 0.366, "median_distance_angstrom": 1.969}, "Ti": {"number": 0.609, "median_distance_angstrom": 1.941}}, "Ti": {"O": {"number": 5.568, "median_distance_angstrom": 1.941}}}, "spectrum": {"note": "Near and below the gap it includes the defect states that so fast a quench leaves.", "photon_energy_ev": [3.3, 3.8, 4.3, 4.8, 5.3, 5.8, 6.3, 6.8, 7.3], "epsilon_2": [0.0, 0.0, 0.049, 0.381, 1.431, 2.748, 3.326, 3.747, 4.219]}, "notes_on_the_results": {"remarks": ["HSE06's highest filled and lowest empty levels at Γ, which may be a defect's, lie 4.26, 4.71, 4.15, 4.30 eV apart in the cells. It puts the six levels on each side of the gap 1.18 eV further apart, on average, than r²SCAN does.", "Tauc's line is fitted to the cells' mean r²SCAN spectrum of independent electrons, raised by that much, where α is 30,000 to 200,000 cm⁻¹. α first reaches 10,000 cm⁻¹ at 4.45 eV and 100,000 cm⁻¹ at 5.15 eV.", "The cells' own indices are 2.173, 2.083, 2.179, 2.097, and those cells' mean density is 7.027 g/cm³."]}, "run_times": ["melt and quench on the learned potential PET-MAD-S 1.6 (with VASP's single points, to correct its pressure), 6 runs (99 to 102 atoms): 7,617 to 13,079 s each on 4 vCPUs (AMD EPYC).", "r²SCAN+rVV10 relaxation in VASP, 6 runs (99 to 102 atoms): 517 to 1,448 s each on 16 vCPUs (AMD EPYC, Intel Xeon).", "r²SCAN response to a field in VASP, 4 runs (99 to 102 atoms): 1,097 to 2,715 s each on 16 vCPUs (AMD EPYC, Intel Xeon).", "r²SCAN+rVV10 force constants in VASP, 4 runs (99 to 102 atoms): 954 to 1,512 s each on 16 vCPUs (AMD EPYC).", "r²SCAN+rVV10 elastic constants in VASP, 6 runs (99 to 102 atoms): 925 to 2,145 s each on 16 vCPUs (AMD EPYC).", "HSE06 levels in VASP, 4 runs (99 to 102 atoms): 292 to 389 s each on 16 vCPUs (AMD EPYC).", "r²SCAN optical spectrum in VASP, 4 runs (99 to 102 atoms): 884 to 1,687 s each on 16 vCPUs (AMD EPYC)."]}